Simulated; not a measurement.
{"formula": "V2MnIr3", "space_group": "Cmmm", "property": "plasma frequency and Fermi velocity", "method": {"name": "r²SCAN", "program": "The DFT code and BoltzTraP2 26.3.1", "known_error": "In our tests on 28 metals, its plasma frequencies missed the measured ones by 13% in the median and were mostly too high, most of all in the magnets Fe and FeSn, at 1.7 and 2.6 times the measured."}, "notes": ["BoltzTraP2 interpolated the bands from 1017 irreducible k-points. The sums over the Fermi surface are at 300 K, without spin–orbit coupling. The plasma frequency is Drude's, unscreened. All electrons are taken to have one mean free path λ, which isn't calculated. Correlations that make electrons heavier are left out.", "These are the figures of the magnetic order that is given, and can change much with that order.", "The remaining notes are on the crystal's structure and ground state.", "r²SCAN can give a metal moments that are too large, or that the real one lacks, and can choose the wrong order."], "values": {"plasma_frequency_eV": 4.67, "rms_fermi_velocity_1e5_m_per_s": 4.44, "resistivity_times_mean_free_path_1e-16_ohm_m2": 10.9, "lowest_plasma_frequency_eV": 3.63, "highest_plasma_frequency_eV": 5.3, "resistivity_times_mean_free_path_along_best_axis_1e-16_ohm_m2": 8.58, "resistivity_times_mean_free_path_along_worst_axis_1e-16_ohm_m2": 17.1, "spin_polarisation_of_current_percent": -15}, "structure": {"cell": {"a": 3.894, "b": 11.737, "c": 3.6}, "sites": [["V", "4i", 0, 0.3322, 0], ["Mn", "2a", 0, 0, 0], ["Ir", "2c", 0.5, 0, 0.5], ["Ir", "4j", 0, 0.1674, 0.5]], "relaxed_in": "r²SCAN", "starting_structure": "a calculated one from the Alexandria database"}, "ground_state": {"method": "r²SCAN", "program": "dft", "energy_above_hull_meV_per_atom": 11, "magnetic_order": "ferrimagnetic"}, "notes_on_the_results": {"notes": ["The plasma frequency is 5.30 eV along a, 4.91 along c and 3.63 along b, with a root mean square of 4.67.", "The resistivity times λ is 8.58 × 10⁻¹⁶ Ω m² along a, 9.96 along c and 17.1 along b, with a harmonic mean of 10.9.", "The mean plasma frequency is 3.04 eV for the majority spin and 3.54 eV for the minority spin, which add in squares. In these sums the two spins have 0.22 and 0.36 states per eV and atom, with root-mean-square velocities of 4.71 and 4.27 × 10⁵ m/s. With one relaxation time, the current's spin polarisation is 15%, in favour of the minority spin."]}, "run_times": {"this_property": ["r²SCAN single point with band energies, 6 runs (6 atoms, 1,080 k-points, spin-polarised): from 16 s (bands at 156 k-points) to 19 s (bands at 320 k-points) on 16 vCPUs (AMD EPYC), summing to 1.8 min.", "BoltzTraP2, band interpolation and Boltzmann transport, 3 runs (6 atoms, 14 bands): from 7 s (156 irreducible k-points) to 14 s (1,017 irreducible k-points) on 4 vCPUs (AMD EPYC), summing to 32 s.", "Together these used 30 vCPU-minutes."]}}